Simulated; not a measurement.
{"formula": "Ba5SrCa5", "space_group": "P-6m2", "property": "orbital make-up of the electronic states", "method": {"name": "r²SCAN, with Löwdin's projections of the states", "program": "our DFT code", "known_error": "In our tests on 61 crystals, our DFT code and VASP agreed within 0.05 eV on a centre and 1 point on a share nine times in ten, but another choice of orbitals often changes a share by 10 to 60% of itself, and typically moves a centre by 0.1 eV, or by 0.3 for an early metal's d and 0.7 for a metal's p."}, "notes": ["Our DFT code projects the states on free atoms' orbitals, made orthogonal by Löwdin's method, and our own script averages over energy, so counts and shares are approximate.", "A shell's centre is the mean energy of the middle 80% of its filled states, over all its element's atoms, and its marks are the means around their 10% and 90% points. Its count includes its share of the bonds, so a formally empty shell has one too.", "Energies are from the Fermi level, and states are counted down to −17 eV. A shell may have gaps between its marks, so its centre is a mean and needn't be a level. Weight in a distant band can pull a mark far out, and the centre too.", "Densities of states are of both spins, and are converged to about 5%, except beside narrow peaks and in dips. Those at the Fermi level are averaged over about 0.1 eV, so beside a steep edge they take in its tail.", "The rest of the states lies in shells that aren't named, such as most elements' outer s, or in no orbital, as between the atoms. Most metals' empty p shells aren't projected on, so their neighbours' counts and shares take in part of that weight.", "The empty d shells of Ba, Sr and Ca are projected on for the shares, and not for the counts.", "The d shells of Ba, Sr and Ca are wide enough to take in part of the neighbours' states, so their weight at the Fermi level can be too high.", "These states are calculated without spin–orbit coupling, which would split Ba 5p."], "caution": "The crystal's structure or ground state is in some doubt; see the notes after the results.", "structure": {"cell": {"a": 7.388, "c": 13.482}, "sites": [["Ba", "1a", 0, 0, 0], ["Ba", "2h", "1/3", "2/3", 0.3215], ["Ba", "2i", "2/3", "1/3", 0.1915], ["Sr", "1c", "1/3", "2/3", 0], ["Ca", "2g", 0, 0, 0.271], ["Ca", "3k", 0.8313, 0.1687, 0.5]], "relaxed_in": "r²SCAN", "starting_structure": "a calculated one from the Alexandria database"}, "values": {"filled_shells": {"Ba 5p": {"electrons_per_atom": 6.0, "centre_eV": -14.87, "lower_mark_eV": -15.0, "upper_mark_eV": -14.7}}, "states_at_the_fermi_level_per_eV_per_atom": 0.74, "mean_states_per_eV_per_atom_in_ranges_from_the_fermi_level": {"−1.5 to 0 eV": 0.86, "−0.3 to 0 eV": 0.73, "0 to 0.3 eV": 1.47, "0 to 1.5 eV": 2.02}, "shares_at_the_fermi_level_percent": {"Ba 5d": 48, "Ca 3d": 23, "Sr 4d": 6, "the rest": 23}, "states_at_the_fermi_level_per_eV_per_atom_of_its_element": {"Ba 5d": 0.79, "Sr 4d": 0.47, "Ca 3d": 0.38}}, "ground_state": {"method": "r²SCAN", "program": "our DFT code", "energy_above_hull_meV_per_atom": 75, "magnetic_order": "antiferromagnetic"}, "notes_on_the_results": {"notes": ["Within 1.5 eV of the Fermi level the density of states, per eV and atom and averaged over about 0.1 eV, is highest (2.51) at +0.80 eV. Within 1.5 eV of the Fermi level it is lowest (0.60) at −0.10 eV.", "The remaining notes are on the crystal's structure and ground state.", "DFT often gives a metal weak moments that the real one lacks, so this one's may not be real."]}, "run_times": {"this_property": ["Our DFT code, r²SCAN single point with density of states, 4 runs (22 atoms, 108 k-points, 363-point k-mesh for the density of states, spin-polarised): 6.0 to 7.1 min each on 16 vCPUs (AMD EPYC), summing to 25 min.", "Of these, the runs added for the analysis of the shells (methods run: r²SCAN) used 3.3 vCPU-hours.", "Of these, the runs added for the analysis of the Fermi level (methods run: r²SCAN) used 3.5 vCPU-hours.", "A calculation may also rest on runs that weren't added for it."]}}